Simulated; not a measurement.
{"formula": "Sr2CdGe2OS6", "space_group": "P-42_1m", "property": "relaxed structure and ground state", "method": {"name": "RPBE", "program": "dft", "in_general": "The crystal is relaxed with density functional theory in a plane-wave PAW code, using RPBE, a GGA functional, with spin. DFT starts from a learned potential's guess (PET-MAD or PET-OMat) where that lies near the starting structure, and from the starting structure too where the guess goes far. A few collinear magnetic orders are tried wherever a moment survives, and the relaxation keeps the starting symmetry unless such an order lowers it. All this is at 0 K, for perfectly ordered crystals, without zero-point energy, spin–orbit coupling, a Hubbard U or long-range dispersion forces."}, "values": {"volume_Å3_per_atom": 26.1, "density_g_per_cm3": 3.4, "formation_energy_eV_per_atom": -1.177, "band_gap_eV": 2.26, "least_direct_gap_eV": 2.31, "magnetic_order": "none"}, "structure": {"cell": {"a": 9.897, "c": 6.394}, "sites": [["Sr", "4e", 0.1574, 0.6574, 0.4878], ["Cd", "2a", 0, 0, 0], ["Ge", "4e", 0.3772, 0.8772, 0.0887], ["O", "2c", 0, 0.5, 0.7933], ["S", "4e", 0.3679, 0.8679, 0.7475], ["S", "8f", 0.0624, 0.1875, 0.7402]], "relaxed_in": "RPBE", "starting_structure": "a measured one from the Crystallography Open Database", "before_relaxation": {"space_group": "P-42_1m", "cell": {"a": 9.608, "c": 6.208}, "sites": [["Sr", "4e", 0.1563, 0.6563, 0.4885], ["Cd", "2a", 0, 0, 0], ["Ge", "4e", 0.3757, 0.8757, 0.0952], ["O", "2c", 0, 0.5, 0.7896], ["S", "4e", 0.3658, 0.8658, 0.75], ["S", "8f", 0.0624, 0.1842, 0.734]]}}, "measured": ["The calculation began from the structure of COD 7245028 (Tian et al., RSC Advances, 2022, doi:10.1039/D2RA02605H)."], "notes_on_the_results": {"notes": ["Relaxed Sr₂CdGe₂OS₆: space group P-42_1m, 24 atoms in the primitive cell, 26.10 Å³ per atom, 3.40 g/cm³", "Neighbours: Sr has 1 O at 2.94 Å and 7 S at 3.11 to 3.38 Å. Cd has 4 S at 2.57 Å [CdS₄ tetrahedron, angles 99 to 115°]. Ge has 1 O at 1.88 Å and 3 S (1 at 2.19 and 2 at 2.25 Å) [GeOS₃ tetrahedron, angles 100 to 117°]. O has 2 Ge at 1.88 Å (133° apart) and 2 Sr at 2.94 Å. S1 has 1 Ge at 2.19 Å and 3 Sr (2 at 3.25 and 1 at 3.38 Å). S2 has 1 Ge at 2.25 Å, 1 Cd at 2.57 Å (Ge–S–Cd 111°) and 2 Sr at 3.11 and 3.15 Å. The shortest Ge–Ge distance is 3.44 Å, Sr–Ge 3.89 Å and Cd–Ge 3.97 Å.", "Formation energy: −1.177 eV per atom, from fcc Sr (space group Fm-3m, ferromagnetic in RPBE, unlike the real metal), hcp Cd (space group P6_3/mmc), Ge (space group Fd-3m), O₂ molecules and orthorhombic S₈ (space group Fddd).", "Magnetism: no moments survive from a start with parallel spins.", "Band gap (RPBE): 2.26 eV, indirect, from Z to Γ. The least direct gap is 2.31 eV, at Γ."]}, "run_times": {"this_calculation": ["The learned potential PET-MAD, first guess at the structure, which DFT may not use (24 atoms): 12 s on 4 vCPUs (AMD EPYC).", "RPBE single point, 2 runs (24 atoms): 24 s (72 k-points) and 70 s (16 k-points, spin-polarised) on 4 vCPUs.", "RPBE relaxation (24 atoms, 16 k-points, 7 steps): 21 s on 4 vCPUs (AMD EPYC).", "RPBE single point with band energies (24 atoms, 16 k-points, bands at 36 k-points): 16 s on 16 vCPUs (AMD EPYC).", "RPBE single point with band energies (24 atoms, 16 k-points, bands at 16 k-points): 22 s on 4 vCPUs (AMD EPYC).", "Together these used 14 vCPU-minutes."]}}